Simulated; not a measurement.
{"formula": "Sr3Au8", "space_group": "Immm", "property": "Bader charges", "method": {"name": "r²SCAN, with Bader's analysis of the density", "program": "our DFT code", "known_error": "In our tests on over 100 crystals, our DFT code's and VASP's mean charges of an element differed by 0.01 e in the median, and by about 0.3 e at most, in perchlorates, where our DFT code's match a calculation with all the electrons."}, "notes": ["Sites are numbered by element in the order of the structure's list, and are given only where an element's atoms differ by 0.05 e or more.", "A Bader charge is not an oxidation state: in a salt it's usually smaller, and in an alloy it also counts how the atoms share the space.", "Our own script averages the atoms' charges, and gives any maximum of the density on a bond between two like atoms of a non-metal or metalloid to those atoms.", "Electrons between the atoms, as in an electride, count as an atom's unless the density has a maximum there.", "The values leave out spin–orbit coupling."], "values": {"mean_charges_e": {"Sr": 1.48, "Au": -0.56}, "charges_of_unlike_sites_e": {"Au1": -0.27, "Au2": -0.71, "Au3": -0.69, "Au4": -0.55}, "mean_basin_volumes_Å3": {"Sr": 18.8, "Au": 26.3}}, "structure": {"cell": {"a": 3.984, "b": 4.59, "c": 29.176}, "sites": [["Sr", "2a", 0, 0, 0], ["Sr", "4j", 0.5, 0, 0.354], ["Au", "4i", 0, 0, 0.2572], ["Au", "4i", 0, 0, 0.4531], ["Au", "4j", 0.5, 0, 0.0966], ["Au", "4j", 0.5, 0, 0.1887]], "relaxed_in": "r²SCAN", "starting_structure": "a calculated one from the Alexandria database"}, "ground_state": {"method": "r²SCAN", "program": "our DFT code", "energy_above_hull_meV_per_atom": 32, "magnetic_order": "none"}, "run_times": {"this_property": ["Our DFT code, r²SCAN single point with Bader charges (11 atoms, 392 k-points): 20 s on 16 vCPUs (AMD EPYC)."]}}